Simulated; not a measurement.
{"formula": "Ta2NbMoB4", "space_group": "Amm2", "property": "electric field gradients and quadrupole couplings", "method": {"name": "r²SCAN", "program": "dft", "known_error": "In our tests on 74 crystals, 83 quadrupole couplings of various elements lay typically 10% from the measured ones, and within 25% four times in five, though small ones can be far off."}, "notes": ["The gradients are for atoms at rest. Vzz is the tensor's principal value of largest size. A coupling is the size of eQVzz/h, for the isotope's tabulated quadrupole moment Q (Stone, IAEA, INDC(NDS)-0833, 2021). A site's number counts its element's sites in the structure's order.", "Spin–orbit coupling is left out, which can move the gradients at and beside Ta. In our tests it moved some heavy elements' by next to nothing, and Bi's in Bi₂Se₃ by over half."], "caution": "Some of these results are doubtful; see the notes after them.", "values": {"sites": {"Ta": {"Vzz_1e21_V_per_m2": 4.1, "asymmetry": 0.39, "isotope": "181Ta", "quadrupole_coupling_size_MHz": 314, "highest_NQR_line_MHz": 66.3}, "Nb": {"Vzz_1e21_V_per_m2": -2.23, "asymmetry": 0.41, "isotope": "93Nb", "quadrupole_coupling_size_MHz": 17.2, "highest_NQR_line_MHz": 2.84}, "Mo": {"Vzz_1e21_V_per_m2": 4.45, "asymmetry": 0.06, "isotope": "95Mo", "quadrupole_coupling_size_MHz": 2.37, "highest_NQR_line_MHz": 0.71}, "B1": {"Vzz_1e21_V_per_m2": -0.4, "asymmetry": 0.81, "Vzz_axis": "along b", "isotope": "11B", "quadrupole_coupling_size_MHz": 0.389, "highest_NQR_line_MHz": 0.215}, "B2": {"Vzz_1e21_V_per_m2": -0.25, "asymmetry": 0.88, "Vzz_axis": "along b", "isotope": "11B", "quadrupole_coupling_size_MHz": 0.245, "highest_NQR_line_MHz": 0.138}, "B3": {"Vzz_1e21_V_per_m2": 0.34, "asymmetry": 0.43, "Vzz_axis": "at 48° to its shortest bond (to B)", "isotope": "11B", "quadrupole_coupling_size_MHz": 0.334, "highest_NQR_line_MHz": 0.172}}}, "structure": {"cell": {"a": 6.283, "b": 3.256, "c": 8.627}, "sites": [["Ta", "4c", 0.2527, 0, 0], ["Nb", "2a", 0, 0, 0.2914], ["Mo", "2b", 0.5, 0, 0.2908], ["B", "2a", 0, 0, 0.5858], ["B", "2b", 0.5, 0, 0.5875], ["B", "4c", 0.2518, 0, 0.7061]], "relaxed_in": "r²SCAN", "starting_structure": "a calculated one, made by putting other elements into a structure from the Materials Project or the Crystallography Open Database and relaxing it with the learned potential PET-OMat"}, "ground_state": {"method": "r²SCAN", "program": "dft", "energy_above_hull_meV_per_atom": 2, "magnetic_order": "none"}, "notes_on_the_results": {"notes": ["By Löwdin's projections, B1's p orbital along the axis of Vzz holds 0.94 electrons, and the two across it 0.86 each on average; B2's p orbital along the axis of Vzz holds 0.92 electrons, and the two across it 0.86 each on average; B3's p orbital along the axis of Vzz holds 0.81 electrons, and the two across it 0.91 each on average. These counts move charge from anions to cations, so they compare only between sites with like neighbours, and to about 0.03 electron. In our tests an imbalance of under 0.2 electron followed the gradient poorly.", "At Ta, Nb and Mo, a coarser mesh of k-points may change the gradient by up to a quarter, or by 0.04 × 10²¹ V/m² where it is small.", "Where the asymmetry is near 1, Vzz's sign and axis say little."]}, "run_times": {"this_property": ["r²SCAN single point with electric field gradients, 2 runs (8 atoms): 12 s (2,000 k-points) and 16 s (4,800 k-points) on 16 vCPUs (AMD EPYC).", "r²SCAN single point (8 atoms, 1,024 k-points): 31 s on 4 vCPUs (AMD EPYC).", "Together these used 9.5 vCPU-minutes."]}}